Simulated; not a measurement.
{"formula": "CdAsCl", "space_group": "P2_1/m", "property": "spin–orbit splittings at the band edges", "method": {"name": "r²SCAN with spin–orbit coupling", "program": "dft", "known_error": "In our tests on 11 semiconductors with no atom heavier than tellurium, r²SCAN's split-off energies were typically 5% under the measured ones (in Carrier and Wei, arXiv:cond-mat/0403409), while its gaps are usually too narrow, and its spin splittings have had only one test against measurement (Sakano et al., arXiv:1205.3005)."}, "notes": ["The bands, and so the gap, were made self-consistent with spin–orbit coupling, with no atom moved.", "The crystal has an inversion, which with time reversal keeps every level twofold, so no band's spins are split.", "Coordinates of k are in the reciprocal axes of the conventional cell."], "caution": "The crystal's structure or ground state is in some doubt; see the notes after the results.", "structure": {"cell": {"a": 4.562, "b": 3.813, "c": 8.524, "beta": 95.67}, "sites": [["Cd", "2e", -0.0489, 0.25, 0.2627], ["As", "2e", 0.4538, 0.25, 0.0884], ["Cl", "2e", 0.7596, 0.25, 0.5961]], "relaxed_in": "r²SCAN+rVV10", "starting_structure": "a calculated one from the Alexandria database"}, "values": {"r²SCAN_gap_without_the_coupling_eV": 0.35, "r²SCAN_gap_with_the_coupling_eV": 0.34, "valence_top_at": "Γ", "conduction_bottom_at": "near k = (0.07, 0, 0.48)", "valence_spin_splitting_meV": 0, "valence_spin_splitting_coefficient_α_eV_Å": 0, "conduction_spin_splitting_meV": 0, "conduction_spin_splitting_coefficient_α_eV_Å": 0}, "ground_state": {"method": "r²SCAN+rVV10", "program": "dft", "energy_above_hull_meV_per_atom": 77, "magnetic_order": "none"}, "notes_on_the_results": {"notes": ["Without the coupling, neither edge is a threefold level that lies clear of the other bands, so no split-off energy is given.", "The remaining notes are on the crystal's structure and ground state.", "The crystal's relaxation moved far from the starting structure.", "In r²SCAN+rVV10, a gap as narrow as this crystal's is often half the real one, or less."]}, "run_times": {"this_property": ["r²SCAN single point, 2 runs (6 atoms): 10 s (60 k-points) and 19 s (256 k-points) on 4 vCPUs (Intel Xeon).", "r²SCAN single point with band energies (6 atoms, 144 k-points, bands at 257 k-points): 14 s on 16 vCPUs (Intel Xeon).", "r²SCAN single point with band energies, 2 runs (6 atoms, 144 k-points): 13 s (bands at 20 k-points) and 15 s (bands at 32 k-points) on 4 vCPUs (Intel Xeon).", "r²SCAN+SOC single point with band energies (6 atoms, 108 k-points, with a search for the band edges over many further k-points): 10 s on 16 vCPUs (Intel Xeon).", "Together these used 10 vCPU-minutes."]}}